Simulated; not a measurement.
{"material": "amorphous SiO₂/largely crystalline HfO₂ with an oxide layer of Li, at 10.9×10¹⁴ cations/cm²", "family": "thinner and thicker dipole layers between amorphous silica and largely crystalline hafnia", "design": {"dopant": "Li", "codopant": null, "share": 50, "cations": 12}, "added_cations_1e14_per_cm2": {"Li": 10.88}, "method": "Learned potentials made this structure. NEP89 quenched the two films, and PET-MAD relaxed them, and then, with every mass set to 25 u, melted the middle of the stack at 5000 K, held it at 3200 K for 4.5 ps, cooled it to 1400 K in 9 ps and then to 100 K, and relaxed it. r²SCAN at 500 eV (PAW, Γ point, dipole correction) then relaxed it for up to 12 steps, towards 0.12 eV/Å. Atoms tagged 0 stayed where the potentials put them, and those tagged 2 moved as one body. The undoped stacks' and crystalline oxides' values were calculated beforehand in the DFT code, with the same PAW files. A threshold shift is the vacuum step of a blank, which is the same stack with a layer of HfO₂, less this stack's. The blank's layer has as many cations as this one. What HSE06 adds to the blank is taken from a blank with eight. No cell was tested for whether bonds still join the silica to the hafnia.", "check_against_measurements": "At this dose the method failed its check. With La, Al and Y, mean shifts from the blank were 0.37 V off, where predicting no shift gives 0.29, though the three came out in the measured order. From the stack with no layer, which wasn't the check's zero, they were 0.20 V off. The measured values were interpolated or scaled from other doses, and the other elements and quantities are unchecked at this one. No measured shift was compared for Li.", "limits": "There is no silicon channel, gate metal or fixed charge, and the layer was put at the interface by hand. The potentials have no explicit long-range electrostatics. PET-MAD's energies favour large dipoles more than r²SCAN's do, so it probably exaggerates differences between layers. The slab's free faces can set its gap. The melt's height is fixed by an assumed volume for each oxide, which the added thickness mostly repeats.", "note": "This is one small glass. Its step scatters from glass to glass by 0.6 to 1.2 V, depending on the layer, so only the mean of many is a prediction. A state's shares are as the DFT code divides it among the atoms, and another division would give other shares.", "zero_of_the_shifts": "The blank only adds HfO₂ to HfO₂, which should shift nothing, yet its vacuum step lies 0.41 ± 0.05 V from that of the stack with no layer, for an unknown cause. So the zero of these shifts is unsure by about that much, and those from the blank were mostly more negative than the measured ones.", "threshold_shift_of_all_cells_V": {"mean": -1.073, "standard_error": 0.085, "cells": 125, "mean_from_the_stack_with_no_layer": -0.671}, "r2SCAN": {"vacuum_step_hafnia_less_silica_eV": 0.912, "slab_gap_eV": 3.288, "highest_filled_state_shares": {"O": 0.96, "Si": 0.0, "Hf": 0.04, "Li": 0.0}, "lowest_empty_state_shares": {"O": 0.68, "Si": 0.25, "Hf": 0.01, "Li": 0.07}, "threshold_shift_V": -2.169, "largest_force_left_eV_per_angstrom": 0.073, "dopants": {"Li": {"effective_coordination_number": 2.95, "oxygen_bond_angstrom": 1.929, "share_of_its_oxygens_on_Si": 0.42, "share_of_its_oxygens_on_Hf": 0.65}}, "Si_O_Si_bridges": 42, "oxygens_on_one_Si": 12, "O_O_bonds": 0}, "HSE06_on_that_structure": {"vacuum_step_hafnia_less_silica_eV": 0.874, "slab_gap_eV": 4.249}, "structure_from_the_learned_potentials": {"cell_angstrom": [10.5, 10.5, 28.0], "elements": "O Si Si O O Si Si O O Si O O Si O O O O O Si O O O O O O O O O Si O O Si O O O Si Si O O O Si O O O Si O O Si O O Si Si Si O Si O O O O Si O O Si Si Si O Si Si O O O O Hf Hf O Hf Hf O O O Hf Hf O O O O O O O O O O Hf O O O Hf Hf Hf O O O O O O Hf O Hf O O O O O O O O O Hf Hf Hf O O O Hf O O O Hf O O Hf Hf Hf O O Hf O O Hf O O Hf O Hf O O Li O Li Li Li O O Li Li Li Li Li Li Li O Li", "tags": "100010111110100100110000101010101110111100001000010111000110101000100110121112112212122212122221121221112221121211222221211111121211212222111122111111111111111111", "positions_angstrom": [[10.338, 0.264, 10.006], [2.773, 7.508, 6.203], [5.548, 6.995, 7.007], [3.584, 1.217, 7.948], [2.467, 0.926, 10.286], [3.217, 6.475, 8.713], [0.133, 4.234, 10.293], [10.244, 0.032, 14.424], [4.708, 10.108, 9.927], [6.181, 9.741, 10.593], [7.386, 10.492, 9.733], [2.497, 7.604, 7.802], [10.37, 9.04, 13.738], [8.548, 8.969, 6.045], [0.393, 4.509, 6.782], [7.281, 0.927, 14.333], [6.854, 7.806, 7.519], [10.115, 5.268, 9.145], [3.903, 0.963, 9.51], [3.326, 7.187, 14.751], [9.142, 8.653, 8.615], [6.147, 5.694, 6.245], [2.276, 0.732, 5.816], [8.913, 0.657, 7.582], [1.401, 4.84, 11.106], [10.33, 0.14, 5.438], [0.689, 1.684, 12.133], [8.212, 4.478, 7.489], [0.917, 1.391, 10.561], [4.796, 1.503, 5.666], [9.287, 4.073, 11.226], [2.027, 4.667, 6.735], [3.052, 6.727, 10.311], [0.612, 2.785, 9.743], [4.957, 2.126, 9.948], [0.05, 9.358, 9.036], [5.299, 3.667, 9.694], [5.623, 6.11, 16.529], [6.473, 10.38, 12.08], [9.118, 5.845, 14.317], [6.69, 4.342, 6.946], [7.545, 0.778, 5.322], [4.416, 7.71, 6.051], [2.776, 3.269, 6.326], [6.575, 1.301, 12.961], [5.593, 3.934, 8.088], [2.401, 5.958, 5.767], [9.656, 5.201, 7.597], [9.346, 6.672, 6.986], [7.699, 2.224, 12.086], [8.824, 0.057, 6.05], [2.946, 5.329, 11.184], [0.016, 6.337, 14.978], [0.784, 8.384, 10.031], [1.202, 10.078, 6.143], [2.55, 5.073, 8.224], [4.798, 6.534, 8.367], [10.332, 8.018, 15.146], [4.068, 4.471, 10.366], [6.364, 1.635, 6.079], [8.194, 2.452, 9.455], [6.475, 1.238, 7.661], [7.942, 3.229, 10.865], [3.366, 1.736, 6.432], [7.773, 1.135, 8.644], [0.888, 9.844, 7.734], [2.75, 5.787, 14.192], [8.456, 7.984, 7.311], [6.737, 3.186, 5.834], [3.419, 5.506, 12.694], [6.402, 8.2, 10.814], [1.851, 8.677, 5.55], [4.464, 6.053, 18.546], [4.516, 2.147, 22.252], [2.705, 5.578, 19.116], [8.326, 6.208, 18.542], [0.979, 0.912, 18.451], [2.764, 0.999, 22.677], [8.166, 4.822, 16.953], [6.385, 5.476, 19.047], [2.762, 10.064, 21.149], [6.268, 10.063, 21.147], [9.883, 7.542, 18.61], [4.515, 3.4, 20.671], [0.718, 10.21, 16.979], [6.267, 8.69, 22.617], [9.766, 8.689, 22.629], [8.026, 8.652, 20.666], [9.09, 8.794, 12.763], [2.763, 6.251, 22.678], [6.192, 10.348, 19.0], [4.515, 0.675, 20.862], [9.763, 4.809, 21.153], [8.015, 5.928, 20.858], [6.266, 0.998, 22.676], [2.558, 10.152, 19.069], [4.818, 7.878, 15.78], [4.515, 7.398, 22.249], [3.213, 2.936, 16.461], [1.007, 8.652, 20.666], [8.018, 3.402, 20.669], [8.176, 10.398, 16.927], [6.74, 2.453, 17.99], [4.869, 9.862, 16.147], [1.014, 0.679, 20.86], [2.762, 4.811, 21.156], [4.514, 5.925, 20.863], [10.155, 3.838, 17.242], [6.786, 4.46, 14.769], [6.267, 3.44, 22.624], [5.065, 2.636, 15.682], [8.017, 0.678, 20.857], [4.406, 4.15, 17.703], [9.737, 10.255, 19.041], [1.014, 3.4, 20.673], [2.761, 8.691, 22.617], [6.265, 6.25, 22.676], [8.017, 2.145, 22.251], [6.265, 4.812, 21.153], [7.433, 6.296, 15.337], [4.516, 8.65, 20.666], [2.486, 1.71, 14.935], [9.758, 4.87, 18.977], [6.188, 3.894, 16.729], [4.213, 7.942, 17.781], [9.597, 2.117, 18.18], [1.406, 2.79, 17.493], [8.017, 7.398, 22.249], [3.758, 1.446, 17.765], [9.761, 3.437, 22.627], [7.938, 1.017, 18.591], [0.729, 1.708, 14.156], [1.012, 7.398, 22.25], [9.985, 2.849, 15.206], [9.762, 6.246, 22.678], [9.765, 10.06, 21.151], [9.765, 0.994, 22.678], [1.013, 5.926, 20.862], [4.374, 10.083, 18.148], [6.386, 7.767, 14.491], [5.165, 1.999, 13.012], [9.634, 8.983, 17.299], [2.765, 3.44, 22.628], [1.014, 2.145, 22.255], [1.169, 8.792, 12.864], [6.63, 4.18, 10.526], [10.413, 7.879, 11.582], [8.062, 7.487, 16.893], [4.806, 2.567, 18.972], [8.584, 3.894, 14.255], [8.845, 10.261, 11.503], [0.321, 5.592, 16.359], [3.052, 4.53, 15.119], [5.984, 6.671, 10.106], [2.106, 8.742, 11.289], [8.782, 0.946, 15.369], [5.212, 3.574, 14.003], [4.352, 1.217, 14.556], [1.121, 6.908, 19.232], [6.617, 0.009, 15.779], [1.167, 5.998, 13.89], [7.174, 8.548, 12.849]]}, "structure_after_r2SCAN": {"cell_angstrom": [10.5, 10.5, 28.0], "elements": "O Si Si O O Si Si O O Si O O Si O O O O O Si O O O O O O O O O Si O O Si O O O Si Si O O O Si O O O Si O O Si O O Si Si Si O Si O O O O Si O O Si Si Si O Si Si O O O O Hf Hf O Hf Hf O O O Hf Hf O O O O O O O O O O Hf O O O Hf Hf Hf O O O O O O Hf O Hf O O O O O O O O O Hf Hf Hf O O O Hf O O O Hf O O Hf Hf Hf O O Hf O O Hf O O Hf O Hf O O Li O Li Li Li O O Li Li Li Li Li Li Li O Li", "tags": "100010111110100100110000101010101110111100001000010111000110101000100110121112112212122212122221121221112221121211222221211111121211212222111122111111111111111111", "positions_angstrom": [[10.329, 0.257, 9.973], [2.773, 7.508, 6.203], [5.548, 6.995, 7.007], [3.584, 1.217, 7.948], [2.452, 0.953, 10.263], [3.217, 6.475, 8.713], [0.127, 4.194, 10.257], [10.034, 0.06, 14.209], [4.686, 10.1, 9.856], [6.146, 9.724, 10.535], [7.377, 10.499, 9.726], [2.497, 7.604, 7.802], [10.231, 9.058, 13.588], [8.548, 8.969, 6.045], [0.393, 4.509, 6.782], [7.106, 0.993, 14.254], [6.854, 7.806, 7.519], [10.115, 5.268, 9.145], [3.892, 0.97, 9.507], [3.11, 7.208, 14.606], [9.142, 8.653, 8.615], [6.147, 5.694, 6.245], [2.276, 0.732, 5.816], [8.913, 0.657, 7.582], [1.414, 4.767, 11.046], [10.33, 0.14, 5.438], [0.623, 1.757, 12.035], [8.212, 4.478, 7.489], [0.896, 1.405, 10.497], [4.796, 1.503, 5.666], [9.292, 4.031, 11.198], [2.027, 4.667, 6.735], [3.03, 6.713, 10.31], [0.586, 2.77, 9.627], [4.953, 2.128, 9.924], [0.05, 9.358, 9.036], [5.305, 3.662, 9.689], [5.423, 6.108, 16.276], [6.382, 10.355, 12.023], [8.933, 5.879, 14.076], [6.69, 4.342, 6.946], [7.545, 0.778, 5.322], [4.416, 7.71, 6.051], [2.776, 3.269, 6.326], [6.457, 1.307, 12.852], [5.593, 3.934, 8.088], [2.401, 5.958, 5.767], [9.656, 5.201, 7.597], [9.346, 6.672, 6.986], [7.659, 2.157, 11.992], [8.824, 0.057, 6.05], [2.93, 5.299, 11.161], [-0.175, 6.343, 14.759], [0.798, 8.354, 9.981], [1.202, 10.078, 6.143], [2.55, 5.073, 8.224], [4.798, 6.534, 8.367], [10.16, 8.025, 14.962], [4.093, 4.499, 10.342], [6.364, 1.635, 6.079], [8.196, 2.468, 9.409], [6.475, 1.238, 7.661], [7.938, 3.213, 10.834], [3.366, 1.736, 6.432], [7.773, 1.135, 8.644], [0.888, 9.844, 7.734], [2.542, 5.793, 14.1], [8.456, 7.984, 7.311], [6.737, 3.186, 5.834], [3.36, 5.446, 12.68], [6.361, 8.18, 10.712], [1.851, 8.677, 5.55], [4.268, 6.053, 18.319], [4.314, 2.08, 21.998], [2.505, 5.572, 18.843], [8.133, 6.199, 18.317], [0.751, 0.879, 18.238], [2.562, 0.932, 22.422], [7.988, 4.827, 16.71], [6.197, 5.435, 18.778], [2.56, 9.998, 20.894], [6.066, 9.996, 20.893], [9.699, 7.514, 18.355], [4.313, 3.333, 20.416], [0.493, 10.233, 16.72], [6.065, 8.624, 22.363], [9.564, 8.623, 22.374], [7.824, 8.585, 20.411], [8.985, 8.78, 12.576], [2.561, 6.185, 22.423], [6.011, 10.308, 18.758], [4.313, 0.609, 20.607], [9.561, 4.743, 20.899], [7.813, 5.861, 20.603], [6.064, 0.932, 22.421], [2.351, 10.136, 18.8], [4.643, 7.901, 15.565], [4.313, 7.331, 21.995], [3.047, 2.924, 16.318], [0.805, 8.585, 20.411], [7.816, 3.335, 20.414], [7.978, 10.38, 16.718], [6.565, 2.416, 17.711], [4.685, 9.877, 15.927], [0.812, 0.612, 20.606], [2.56, 4.744, 20.901], [4.312, 5.858, 20.608], [9.99, 3.828, 17.048], [6.629, 4.46, 14.533], [6.065, 3.373, 22.369], [4.858, 2.698, 15.428], [7.815, 0.612, 20.603], [4.246, 4.129, 17.514], [9.537, 10.22, 18.799], [0.812, 3.334, 20.419], [2.559, 8.624, 22.363], [6.063, 6.183, 22.422], [7.815, 2.079, 21.996], [6.063, 4.745, 20.898], [7.238, 6.3, 15.117], [4.314, 8.584, 20.411], [2.338, 1.682, 14.774], [9.561, 4.852, 18.742], [6.014, 3.903, 16.511], [4.054, 7.945, 17.552], [9.391, 2.095, 17.926], [1.219, 2.747, 17.296], [7.815, 7.331, 21.994], [3.659, 1.445, 17.562], [9.559, 3.371, 22.372], [7.741, 0.994, 18.384], [0.578, 1.713, 14.05], [0.81, 7.332, 21.995], [9.811, 2.864, 15.034], [9.56, 6.179, 22.423], [9.563, 9.993, 20.896], [9.563, 0.928, 22.424], [0.811, 5.86, 20.607], [4.184, 10.065, 17.932], [6.192, 7.757, 14.249], [5.056, 2.02, 12.785], [9.428, 8.965, 17.065], [2.563, 3.374, 22.374], [0.812, 2.078, 22.001], [1.06, 8.845, 12.756], [6.638, 4.181, 10.511], [10.326, 7.869, 11.477], [7.836, 7.493, 16.677], [4.674, 2.551, 18.729], [8.437, 3.921, 14.126], [8.764, 10.342, 11.481], [0.121, 5.592, 16.131], [2.722, 4.553, 15.062], [5.942, 6.571, 10.232], [2.081, 8.648, 11.277], [8.62, 0.991, 15.255], [5.086, 3.594, 13.785], [4.178, 1.247, 14.359], [0.929, 6.867, 18.993], [6.402, 0.102, 15.673], [0.989, 6.033, 13.662], [7.08, 8.534, 12.736]]}, "run_times": ["melt and quench of 2 cells with the learned potential PET-MAD, 64 runs (162 atoms): 2,382 to 5,534 s each on 4 vCPUs (AMD EPYC, Intel Xeon).", "r²SCAN relaxation, 125 runs (162 atoms): 84 to 815 s each on 16 vCPUs (AMD EPYC, Intel Xeon).", "HSE06 single point, 4 runs (162 atoms): 413 to 590 s each on 16 vCPUs (AMD EPYC)."]}